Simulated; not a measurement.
{"material": "amorphous SiO₂/largely crystalline HfO₂ with an oxide layer of 75% In and 25% Mg", "family": "dipole layers between amorphous silica and largely crystalline hafnia", "design": {"dopant": "Mg", "codopant": "In", "share": 75}, "added_cations_1e14_per_cm2": {"In": 5.44, "Mg": 1.81}, "method": "Learned potentials made this structure. NEP89 quenched the two films, and PET-MAD relaxed them, and then, with every mass set to 25 u, melted the middle of the stack at 5000 K, held it at 3200 K for 4.5 ps, cooled it to 1400 K in 9 ps and then to 100 K, and relaxed it. r²SCAN at 500 eV (PAW, Γ point, dipole correction) then relaxed it for up to 12 steps, towards 0.12 eV/Å. Atoms tagged 0 stayed where the potentials put them, and those tagged 2 moved as one body. The undoped stacks' and crystalline oxides' values were calculated beforehand in the DFT code, with the same PAW files. A threshold shift is the vacuum step of a blank, which is the same stack with a layer of HfO₂, less this stack's.", "check_against_measurements": "This method missed its check: for six elements, differences between mean shifts were 0.32 V off, where 0.25 was allowed and predicting no change gives 0.44. That supports a large change's direction, and not its size. The other quantities are unchecked. No measured shift was compared for In.", "limits": "There is no silicon channel, gate metal or fixed charge, and the layer was put at the interface by hand. The potentials have no explicit long-range electrostatics. PET-MAD's energies favour large dipoles more than r²SCAN's do, so it probably exaggerates differences between layers. The slab's free faces can set its gap. The melt's height is fixed by an assumed volume for each oxide, which the added thickness mostly repeats.", "note": "This is one small glass. Its step scatters from glass to glass by 0.6 to 1.2 V, depending on the layer, so only the mean of many is a prediction. A state's shares are as the DFT code divides it among the atoms, and another division would give other shares.", "zero_of_the_shifts": "The blank only adds HfO₂ to HfO₂, which should shift nothing, yet its vacuum step lies 0.26 ± 0.05 V from that of the stack with no layer, for an unknown cause. So the zero of these shifts is unsure by about that much, and those from the blank were mostly more negative than the measured ones.", "threshold_shift_of_all_cells_V": {"mean": -0.276, "standard_error": 0.065, "cells": 128, "mean_from_the_stack_with_no_layer": -0.012}, "r2SCAN": {"vacuum_step_hafnia_less_silica_eV": -2.15, "slab_gap_eV": 2.238, "highest_filled_state_shares": {"O": 0.94, "Si": 0.03, "Hf": 0.0, "In": 0.0, "Mg": 0.02}, "lowest_empty_state_shares": {"O": 0.52, "Si": 0.03, "Hf": 0.05, "In": 0.39, "Mg": 0.02}, "threshold_shift_V": 0.979, "largest_force_left_eV_per_angstrom": 0.119, "dopants": {"In": {"effective_coordination_number": 4.56, "oxygen_bond_angstrom": 2.133, "share_of_its_oxygens_on_Si": 0.33, "share_of_its_oxygens_on_Hf": 0.67}, "Mg": {"effective_coordination_number": 3.97, "oxygen_bond_angstrom": 1.996, "share_of_its_oxygens_on_Si": 0.56, "share_of_its_oxygens_on_Hf": 0.33}}, "Si_O_Si_bridges": 43, "oxygens_on_one_Si": 10, "O_O_bonds": 0}, "structure_from_the_learned_potentials": {"cell_angstrom": [10.5, 10.5, 29.0], "elements": "O O O O O Si Si O O O O O O O Si O O Si O O O Si Si Si Si O O Si O O O Si O Si O O O O O O O Si O O O Si O Si O O Si Si O O Si O Si O O Si Si O O O Si O Si O O Si O Si Hf Hf Hf Hf Hf O O O O Hf O O Hf O Hf Hf Hf O O O O Hf O Hf O O O O O O O O O O O O O O O Hf Hf O Hf O Hf O O O Hf O Hf O O O O Hf O Hf O Hf Hf Hf O O O O O O O O O Hf In O O O In O In In O In Mg O Mg In O O O O O", "tags": "1110111100111110000111101000101100000110110110000100000100101100011000012121212121222121221112221112222122112112122122121111221111112122122122111111111111111111111", "positions_angstrom": [[2.406, 5.704, 12.713], [2.684, 10.05, 10.693], [2.217, 4.81, 10.213], [6.349, 4.383, 5.919], [6.906, 8.944, 9.464], [2.892, 5.934, 11.21], [0.33, 2.109, 14.119], [1.987, 3.648, 17.205], [3.03, 7.819, 6.272], [0.044, 4.913, 8.65], [10.36, 0.349, 9.962], [7.827, 2.798, 12.377], [7.958, 9.484, 11.865], [3.866, 3.334, 15.005], [9.037, 6.42, 14.105], [4.617, 9.996, 6.44], [5.6, 1.878, 5.926], [1.66, 4.864, 8.706], [2.139, 3.711, 7.674], [3.057, 8.43, 14.416], [6.167, 7.6, 11.604], [7.594, 3.542, 10.945], [2.467, 8.743, 9.612], [7.954, 4.515, 6.184], [6.007, 6.16, 10.866], [3.749, 8.804, 8.621], [10.024, 2.492, 7.605], [2.183, 3.877, 6.053], [6.359, 2.823, 10.198], [4.959, 3.397, 7.999], [0.114, 9.444, 12.682], [8.114, 3.352, 13.883], [3.728, 3.622, 5.623], [8.817, 10.15, 6.32], [9.662, 0.844, 5.588], [1.021, 2.878, 5.458], [1.15, 9.013, 8.618], [3.695, 1.165, 12.558], [6.317, 6.38, 9.299], [2.187, 6.271, 8.111], [8.75, 4.835, 13.829], [4.002, 0.501, 11.126], [5.723, 0.973, 8.398], [9.724, 8.385, 10.281], [9.107, 7.255, 12.706], [6.803, 7.678, 8.471], [1.872, 5.429, 5.644], [10.202, 9.527, 9.102], [5.679, 7.827, 7.302], [5.39, 10.153, 11.211], [5.149, 3.364, 6.371], [10.038, 2.383, 5.978], [9.385, 9.998, 7.821], [8.171, 4.303, 7.799], [5.798, 0.552, 6.816], [4.019, 1.741, 10.057], [9.48, 3.697, 8.547], [8.848, 3.365, 5.438], [9.208, 2.332, 14.602], [4.233, 8.568, 7.107], [6.603, 9.079, 11.065], [8.936, 3.385, 10.049], [7.244, 10.468, 6.437], [8.555, 5.945, 5.667], [9.135, 7.288, 6.386], [0.616, 1.962, 12.604], [5.25, 2.298, 9.162], [8.223, 7.359, 7.745], [0.26, 7.228, 6.564], [1.817, 6.752, 6.6], [8.934, 8.699, 5.585], [9.385, 8.642, 11.878], [0.879, 1.355, 23.126], [5.549, 4.978, 19.44], [3.474, 3.105, 22.041], [9.641, 8.51, 19.393], [8.722, 6.605, 22.018], [8.718, 3.204, 19.902], [2.357, 4.853, 21.746], [3.772, 6.168, 19.925], [7.602, 4.856, 21.733], [4.504, 1.542, 19.293], [4.844, 3.109, 23.515], [7.287, 10.099, 23.551], [6.139, 1.353, 23.137], [0.721, 9.722, 19.31], [3.475, 6.606, 22.039], [2.361, 9.681, 18.11], [8.72, 10.104, 22.017], [2.031, 3.102, 23.562], [6.878, 4.976, 17.637], [0.986, 6.215, 18.77], [0.855, 3.508, 14.815], [6.139, 4.854, 23.135], [10.089, 3.104, 23.493], [0.883, 4.852, 23.128], [2.446, 1.219, 18.378], [5.931, 8.625, 17.102], [9.781, 4.935, 17.31], [4.884, 1.361, 21.556], [4.884, 8.355, 21.554], [7.288, 6.605, 23.549], [2.03, 6.605, 23.555], [5.965, 10.491, 19.038], [7.603, 8.354, 21.73], [10.131, 1.358, 21.536], [6.168, 2.779, 19.437], [3.624, 10.049, 19.891], [10.132, 8.359, 21.538], [5.855, 0.419, 14.73], [3.562, 3.228, 19.966], [6.14, 8.352, 23.133], [7.06, 6.884, 16.946], [7.287, 3.106, 23.551], [0.883, 8.356, 23.126], [4.319, 4.676, 17.939], [3.472, 10.108, 22.038], [4.843, 10.108, 23.51], [8.575, 10.124, 19.85], [2.028, 10.105, 23.559], [3.828, 7.769, 16.08], [8.982, 6.611, 19.968], [7.808, 1.476, 19.006], [3.683, 10.107, 16.588], [10.09, 6.606, 23.492], [4.843, 6.606, 23.514], [0.919, 3.629, 19.614], [5.145, 8.568, 19.322], [4.502, 5.645, 11.122], [2.496, 4.755, 18.879], [3.576, 8.058, 18.169], [9.818, 4.846, 19.376], [8.72, 3.106, 22.018], [0.411, 6.743, 16.805], [2.356, 1.357, 21.743], [10.131, 4.853, 21.54], [9.165, 7.737, 17.583], [2.358, 8.358, 21.745], [4.882, 4.859, 21.555], [5.286, 6.37, 15.896], [10.087, 10.11, 23.492], [7.603, 1.354, 21.74], [7.931, 6.914, 15.175], [5.791, 0.182, 16.618], [5.05, 2.0, 13.82], [10.489, 6.584, 14.846], [6.637, 3.326, 14.612], [1.243, 8.667, 16.652], [0.736, 1.513, 19.64], [6.29, 6.923, 19.157], [0.003, 3.059, 16.76], [1.295, 9.403, 14.523], [7.438, 1.172, 17.156], [5.468, 4.129, 16.27], [0.846, 0.484, 11.496], [4.806, 1.927, 17.253], [2.954, 2.055, 16.535], [2.388, 4.876, 14.549], [1.006, 0.945, 15.108], [9.818, 1.663, 18.118], [2.518, 7.438, 10.599], [2.393, 6.248, 16.151], [7.093, 5.044, 11.338]]}, "structure_after_r2SCAN": {"cell_angstrom": [10.5, 10.5, 29.0], "elements": "O O O O O Si Si O O O O O O O Si O O Si O O O Si Si Si Si O O Si O O O Si O Si O O O O O O O Si O O O Si O Si O O Si Si O O Si O Si O O Si Si O O O Si O Si O O Si O Si Hf Hf Hf Hf Hf O O O O Hf O O Hf O Hf Hf Hf O O O O Hf O Hf O O O O O O O O O O O O O O O Hf Hf O Hf O Hf O O O Hf O Hf O O O O Hf O Hf O Hf Hf Hf O O O O O O O O O Hf In O O O In O In In O In Mg O Mg In O O O O O", "tags": "1110111100111110000111101000101100000110110110000100000100101100011000012121212121222121221112221112222122112112122122121111221111112122122122111111111111111111111", "positions_angstrom": [[2.364, 5.83, 12.674], [2.642, 10.059, 10.645], [2.22, 4.813, 10.211], [6.349, 4.383, 5.919], [6.864, 8.956, 9.452], [2.87, 5.973, 11.185], [0.212, 2.332, 13.89], [1.73, 4.072, 16.728], [3.03, 7.819, 6.272], [0.044, 4.913, 8.65], [10.328, 0.365, 9.929], [7.751, 2.799, 12.318], [7.917, 9.562, 11.818], [3.704, 3.668, 14.709], [9.012, 6.478, 13.922], [4.617, 9.996, 6.44], [5.6, 1.878, 5.926], [1.66, 4.864, 8.706], [2.139, 3.711, 7.674], [2.972, 8.633, 14.174], [6.146, 7.633, 11.6], [7.554, 3.561, 10.896], [2.457, 8.747, 9.586], [7.954, 4.515, 6.184], [5.985, 6.188, 10.862], [3.749, 8.804, 8.621], [10.024, 2.492, 7.605], [2.183, 3.877, 6.053], [6.299, 2.839, 10.199], [4.959, 3.397, 7.999], [0.069, 9.574, 12.579], [7.988, 3.452, 13.775], [3.728, 3.622, 5.623], [8.817, 10.15, 6.32], [9.662, 0.844, 5.588], [1.021, 2.878, 5.458], [1.15, 9.013, 8.618], [3.504, 1.196, 12.476], [6.309, 6.389, 9.3], [2.187, 6.271, 8.111], [8.658, 4.915, 13.678], [3.939, 0.505, 11.084], [5.723, 0.973, 8.398], [9.679, 8.403, 10.227], [9.085, 7.328, 12.556], [6.803, 7.678, 8.471], [1.872, 5.429, 5.644], [10.202, 9.527, 9.102], [5.679, 7.827, 7.302], [5.332, 10.179, 11.206], [5.149, 3.364, 6.371], [10.038, 2.383, 5.978], [9.385, 9.998, 7.821], [8.171, 4.303, 7.799], [5.798, 0.552, 6.816], [3.978, 1.744, 10.018], [9.48, 3.697, 8.547], [8.848, 3.365, 5.438], [9.101, 2.464, 14.528], [4.233, 8.568, 7.107], [6.558, 9.116, 11.047], [8.908, 3.387, 10.036], [7.244, 10.468, 6.437], [8.555, 5.945, 5.667], [9.135, 7.288, 6.386], [0.371, 2.084, 12.378], [5.225, 2.294, 9.146], [8.223, 7.359, 7.745], [0.26, 7.228, 6.564], [1.817, 6.752, 6.6], [8.934, 8.699, 5.585], [9.356, 8.748, 11.799], [0.573, 1.769, 22.743], [5.28, 5.358, 19.112], [3.167, 3.519, 21.658], [9.426, 8.938, 19.048], [8.416, 7.019, 21.635], [8.427, 3.628, 19.54], [2.051, 5.268, 21.363], [3.442, 6.52, 19.54], [7.296, 5.27, 21.35], [4.226, 1.971, 18.91], [4.538, 3.523, 23.132], [6.98, 10.514, 23.168], [5.832, 1.768, 22.754], [0.503, 10.149, 18.971], [3.168, 7.021, 21.656], [2.144, 10.078, 17.756], [8.414, 10.519, 21.634], [1.724, 3.517, 23.18], [6.706, 5.323, 17.418], [0.678, 6.657, 18.462], [0.632, 3.79, 14.455], [5.833, 5.269, 22.752], [9.782, 3.519, 23.11], [0.577, 5.267, 22.745], [2.186, 1.621, 17.968], [5.781, 8.989, 16.808], [9.505, 5.342, 16.975], [4.577, 1.775, 21.173], [4.578, 8.769, 21.172], [6.981, 7.019, 23.166], [1.723, 7.02, 23.172], [5.74, 10.941, 18.692], [7.297, 8.768, 21.348], [9.825, 1.772, 21.154], [5.876, 3.196, 19.08], [3.384, 10.488, 19.516], [9.825, 8.773, 21.155], [5.72, 0.729, 14.408], [3.248, 3.633, 19.575], [5.834, 8.767, 22.75], [6.922, 7.202, 16.687], [6.981, 3.52, 23.168], [0.576, 8.77, 22.743], [4.105, 5.038, 17.575], [3.166, 10.522, 21.655], [4.537, 10.522, 23.127], [8.315, 10.518, 19.473], [1.722, 10.52, 23.176], [3.758, 8.076, 15.846], [8.684, 7.034, 19.592], [7.55, 1.896, 18.65], [3.504, 10.408, 16.242], [9.784, 7.02, 23.11], [4.537, 7.021, 23.132], [0.654, 4.057, 19.166], [4.959, 9.014, 18.98], [4.482, 5.678, 11.113], [2.239, 5.203, 18.434], [3.381, 8.476, 17.89], [9.521, 5.262, 19.017], [8.414, 3.52, 21.635], [0.164, 7.166, 16.53], [2.049, 1.772, 21.36], [9.825, 5.268, 21.157], [8.942, 8.174, 17.254], [2.052, 8.773, 21.362], [4.575, 5.274, 21.172], [5.204, 6.685, 15.622], [9.781, 10.525, 23.109], [7.296, 1.769, 21.357], [7.947, 7.053, 14.995], [5.583, 0.548, 16.289], [4.839, 2.316, 13.56], [10.502, 6.591, 14.611], [6.494, 3.546, 14.435], [0.969, 9.08, 16.334], [0.499, 1.934, 19.256], [6.002, 7.307, 18.854], [-0.302, 3.472, 16.402], [1.311, 9.755, 14.298], [7.156, 1.672, 16.805], [5.324, 4.395, 16.007], [0.881, 0.602, 11.383], [4.534, 2.275, 16.875], [2.657, 2.399, 16.102], [2.126, 5.206, 14.566], [1.073, 1.293, 14.88], [9.547, 2.064, 17.781], [2.502, 7.458, 10.562], [2.25, 6.652, 16.143], [7.062, 5.058, 11.321]]}, "run_times": ["melt and quench of 2 cells with the learned potential PET-MAD, 64 runs (163 atoms): 2,043 to 5,865 s each on 4 vCPUs (AMD EPYC, Intel Xeon).", "r²SCAN relaxation, 128 runs (163 atoms): 87 to 713 s each on 16 vCPUs (AMD EPYC, Intel Xeon).", "HSE06 single point, 4 runs (163 atoms): 634 to 851 s each on 16 vCPUs (AMD EPYC, Intel Xeon)."]}